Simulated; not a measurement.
{"formula": "K2ZnP4O12", "space_group": "Cc", "property": "spin–orbit splittings at the band edges", "method": {"name": "r²SCAN with spin–orbit coupling", "program": "dft", "known_error": "In our tests on 11 semiconductors with no atom heavier than tellurium, r²SCAN's split-off energies were typically 5% under the measured ones (in Carrier and Wei, arXiv:cond-mat/0403409), while its gaps are usually too narrow, and its spin splittings have had only one test against measurement (Sakano et al., arXiv:1205.3005)."}, "notes": ["The bands, and so the gap, were made self-consistent with spin–orbit coupling, with no atom moved.", "Coordinates of k are in the reciprocal axes of the conventional cell.", "The remaining notes are on the crystal's structure and ground state.", "The gap in r²SCAN is typically 20 to 30% too narrow, by our tests."], "values": {"r²SCAN_gap_without_the_coupling_eV": 5.79, "r²SCAN_gap_with_the_coupling_eV": 5.78, "valence_top_at": "near k = (0.08, 0, 0.12)", "conduction_bottom_at": "Γ", "valence_spin_splitting_meV": 1, "conduction_spin_splitting_meV": 0, "conduction_spin_splitting_coefficient_α_eV_Å": "under 0.05"}, "structure": {"cell": {"a": 11.106, "b": 12.519, "c": 7.651, "beta": 102.7}, "sites": [["K", "4a", 0, 0.1261, 0], ["K", "4a", 0.2001, 0.3655, 0.8337], ["Zn", "4a", 0.367, 0.1553, 0.1684], ["P", "4a", 0.0316, 0.1599, 0.494], ["P", "4a", 0.1867, 0.3114, 0.3394], ["P", "4a", 0.2587, 0.0736, 0.7567], ["P", "4a", 0.4795, 0.0765, 0.6011], ["O", "4a", 0.0019, 0.2368, 0.6282], ["O", "4a", 0.0834, 0.2216, 0.3407], ["O", "4a", 0.1016, 0.4115, 0.2581], ["O", "4a", 0.1482, 0.0897, 0.5868], ["O", "4a", 0.2382, 0.142, 0.9075], ["O", "4a", 0.2559, 0.3407, 0.5203], ["O", "4a", 0.2567, 0.2787, 0.2014], ["O", "4a", 0.27, 0.0444, 0.2788], ["O", "4a", 0.3737, 0.1234, 0.6909], ["O", "4a", 0.4379, 0.4161, 0.8983], ["O", "4a", 0.4673, 0.0411, 0.0743], ["O", "4a", 0.4893, 0.1489, 0.4497]], "relaxed_in": "r²SCAN", "starting_structure": "a calculated one from the Materials Project"}, "ground_state": {"method": "r²SCAN", "program": "dft", "energy_above_hull_meV_per_atom": 5, "magnetic_order": "none"}, "notes_on_the_results": {"notes": ["Without the coupling, neither edge is a threefold level that lies clear of the other bands, so no split-off energy is given.", "Spins at the valence edge: the band's two branches lie 1.3 meV apart. The edge lies 0.125 Å⁻¹ from Γ, where time reversal makes them meet, and 5.2 meV higher than the band there. That is more than the splitting, so the edge has been moved by something else, and no linear coefficient describes it.", "Spins at the conduction edge: the band's two branches lie within 1 meV of each other. Near Γ they have no splitting that is linear in k, or one with a coefficient under 0.05 eV Å."]}, "run_times": {"this_property": ["r²SCAN+SOC single point with band energies (38 atoms, 24 k-points, with a search for the band edges over many further k-points): 3.3 min on 16 vCPUs (AMD EPYC)."]}}